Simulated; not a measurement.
{"formula": "Rb2As2P", "space_group": "Fmmm", "property": "relaxed structure and formation energy", "method": {"name": "r²SCAN+rVV10", "program": "dft"}, "notes": ["A learned potential took the relaxation's first steps, and DFT finished it. No distortion of lower symmetry was looked for, except any that an order of spins or orbitals brings, so the crystal may be unstable against one.", "The hull is built from a list of measured and predicted phases of these elements, in the same method. Most of those were relaxed by a learned potential and then loosely by DFT, which in a few left the potential's cell as it was.", "A label such as Rb1 counts that element's sites, in the structure's order.", "The formation energy is relative to bcc Rb, grey As and black P (measured enthalpies usually start from red P or else from white P, which lies higher).", "Our list of phases has no other structure of this formula, so none was compared."], "caution": "Some of these results are doubtful; see the notes after them.", "structure": {"cell": {"a": 8.911, "b": 9.972, "c": 15.076}, "sites": [["Rb", "8f", 0.25, 0.25, 0.25], ["Rb", "8h", 0, 0.2339, 0], ["As", "16n", 0.2222, 0, 0.4206], ["P", "8i", 0, 0, 0.346]], "relaxed_in": "r²SCAN+rVV10", "before_relaxation": {"source": "a calculated one from the Open Quantum Materials Database", "space_group": "Fmmm", "cell": {"a": 9.135, "b": 10.141, "c": 15.434}, "sites": [["Rb", "8f", 0.25, 0.25, 0.25], ["Rb", "8h", 0, 0.2366, 0], ["As", "16n", 0.2196, 0, 0.4213], ["P", "8i", 0, 0, 0.3473]]}}, "values": {"formation_energy_eV_per_atom": -0.529, "energy_above_hull_meV_per_atom": 19, "cohesive_energy_eV_per_atom": 2.79, "band_gap_eV": 0.69, "gap_is_direct": true, "least_direct_gap_eV": 0.69, "density_g_per_cm3": 3.49, "volume_Å3_per_atom": 33.49, "magnetic_order": "none", "dimensions_of_bonding": 3, "is_polar": false, "nearest_neighbours_Å": {"As–P": 2.28, "Rb–As": 3.52}, "neighbours": {"Rb1": "4 As at 3.59 Å and 4 P at 3.64 Å", "Rb2": "8 As (4 at 3.52 and 4 at 3.61 Å) and 2 P at 3.53 Å", "As": "1 P at 2.28 Å, 1 As at 2.39 Å (P–As–As 120°) and 6 Rb (2 at 3.52, 2 at 3.59 and 2 at 3.61 Å)", "P": "2 As at 2.28 Å (121° apart) and 6 Rb (2 at 3.53 and 4 at 3.64 Å)"}, "lowest_mixture_of_other_formulas": [{"formula": "Rb2As3", "space_group": "Fmmm", "share_of_atoms": 0.667, "formation_energy_eV_per_atom": -0.538, "structure_is_from": "the Materials Project"}, {"formula": "Rb2P3", "space_group": "Fmmm", "share_of_atoms": 0.333, "formation_energy_eV_per_atom": -0.567, "structure_is_from": "the Materials Project"}], "energy_above_that_mixture_meV_per_atom": 19}, "notes_on_the_results": {"notes": ["With a gap as narrow as this crystal's, r²SCAN+rVV10 can put the wrong valley lowest, as it does in Ge.", "The relaxed crystal is itself among the listed phases, one from OQMD.", "No moments survive from a start with parallel spins.", "The band gap is direct, at the zone-boundary point k = (0, 1, 0). Here k is in the reciprocal axes of the conventional cell.", "At its size, the gap in r²SCAN+rVV10 is typically 20 to 40% too narrow, by our tests, and can be under half the real one."], "on_the_method": {"known_error": "On compounds with a large volume per atom in our tests, it missed measured formation enthalpies by 0.06 eV per atom and volumes by 1.7% on average. Its competing phases and elements may have used any of our builds. Put on one zero, their energies agreed within 0.13 meV per atom in nine of ten, but about one magnetic run in fifty ended in another state."}}, "run_times": {"relaxation_and_ground_state": ["The learned potential PET-MAD, first guess at the structure, which DFT may not use (10 atoms): 9 s on 4 vCPUs (Intel Xeon).", "r²SCAN+rVV10 single point, 2 runs (10 atoms): 11 s (128 k-points) and 19 s (32 k-points, spin-polarised) on 4 vCPUs.", "r²SCAN+rVV10 relaxation (10 atoms, 75 k-points, 6 steps): 6 s on 16 vCPUs (AMD EPYC).", "r²SCAN+rVV10 single point with band energies (10 atoms, 75 k-points, bands at 71 k-points): 4 s on 16 vCPUs (AMD EPYC).", "r²SCAN+rVV10 single point with band energies, 2 runs (10 atoms, 75 k-points): 14 s (bands at 5 k-points) and 21 s (bands at 10 k-points) on 4 vCPUs (Intel Xeon).", "Together these used 7.6 vCPU-minutes."]}}